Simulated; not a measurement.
{"formula": "Sb2Se3", "space_group": "P2_1/m", "property": "lattice thermal conductivity", "of": {"temperature_K": 300}, "method": {"name": "harmonic phonons by finite displacements in r²SCAN+rVV10", "program": "Our DFT code for the forces and phonopy 4.13 for the interpolation, with our own scripts for the force constants and sums", "known_error": "In our tests of r²SCAN, 11 of 136 crystals with a measured structure had an imaginary mode, and in 7 crystals whose lowest mode was at 20i to 73i cm⁻¹, VASP's lay within 9 cm⁻¹ of it."}, "notes": ["Wavevectors q are in the reciprocal axes of the conventional cell.", "The values leave out spin–orbit coupling."], "caution": "Some of these results are doubtful; see the notes after them.", "structure": {"cell": {"a": 6.317, "b": 3.997, "c": 11.278, "beta": 97.17}, "sites": [["Sb", "2e", 0.18, 0.25, 0.1252], ["Sb", "2e", 0.2367, 0.25, 0.4706], ["Se", "2e", 0.5888, 0.25, 0.3703], ["Se", "2e", 0.7721, 0.25, 0.0504], ["Se", "2e", 0.9334, 0.25, 0.7043]], "relaxed_in": "r²SCAN+rVV10", "starting_structure": "a calculated one from the Open Quantum Materials Database"}, "values": {"conductivity_W_per_m_K": null}, "ground_state": {"method": "r²SCAN+rVV10", "program": "our DFT code", "energy_above_hull_meV_per_atom": 43, "magnetic_order": "none"}, "notes_on_the_results": {"notes": ["No conductivity was calculated, since the Boltzmann equation needs every phonon to be real.", "There are imaginary modes at 8 of the 8 wavevectors that were calculated. The lowest calculated mode is 51i cm⁻¹ at q = (1/2, 0, 1/2). It has 59% of its kinetic energy on Se and 41% on Sb, and moves the atoms mostly along b. Se moves furthest. So the crystal would distort at 0 K, unless zero-point motion prevents it. Heat can make such a structure stable, which harmonic phonons can't show.", "The remaining notes are on the crystal's structure and ground state.", "The crystal's relaxation moved far from the starting structure.", "The crystal lies 43 meV per atom above another structure of this formula, a measured one (COD 1537807) in space group Pnma, whose strongest bonds, judged by their lengths, form chains.", "In r²SCAN+rVV10, a gap as narrow as this crystal's is often half the real one, or less."]}, "run_times": {"this_property": ["Our DFT code, r²SCAN+rVV10 single point, 83 runs: from 12 s (10 atoms, 240 k-points) to 73 s (20 atoms, 120 k-points) on 16 vCPUs (AMD EPYC), summing to 66 min.", "Our DFT code, r²SCAN DFPT permittivity and Born charges with their ground state (10 atoms, 144 k-points, further k-points of its own for the field's response): 89 s on 16 vCPUs (AMD EPYC).", "phonopy, phonon spectrum and thermal properties from given force constants (10 atoms): 4 s on 4 vCPUs (AMD EPYC).", "phonopy, phonon density of states from given force constants (10 atoms): 2 s on 4 vCPUs (AMD EPYC).", "Together these used 18 vCPU-hours."]}}